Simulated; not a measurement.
{"material": "amorphous Hf₄₁Ta₃₇Ge₂₂ oxide", "nominal_atomic_percent": {"Ge": 6.91, "Hf": 12.87, "O": 68.6, "Ta": 11.62}, "how_its_cells_were_made": "The learned potential PET-MAD-S 1.6 cooled 6 melts of about 102 atoms (starting temperature 4200 to 4500 K) at 93 to 99 K/ps, with its pressure corrected to DFT's, to 45% of their starting temperature, and then to 300 K in a few ps. VASP, in r²SCAN+rVV10 without spin, then relaxed each glass's atoms and volume at 0 K. Springs kept the hot anions from pairing. So fast a quench leaves more disorder than a real glass has, and the composition may really crystallise or unmix.", "cells": 6, "density": {"method": "The volume that VASP's r²SCAN+rVV10 gave after the learned potential's quench.", "known_error": "It was 4% from the measured density (root mean square) in 45 oxide glasses and dense films.", "g_per_cm3": 7.49}, "thermal_conductivity": {"method": "Calculated by the harmonic theory of Allen and Feldman, in r²SCAN+rVV10 without spin, by our plane-wave PAW DFT code. That relaxed each cell's atoms again at its volume, to 0.003 eV/Å, and found its force constants by perturbation theory, at 500 eV and Γ. They were interpolated to 4×4×4 wavevectors, with the long-ranged forces of the Born charges. A mode's diffusivity sums its couplings to the others by the heat flux, and we gave that sum's delta function a Gaussian's standard deviation of 1 to 1.1 meV, which is four spacings of the lower half of the modes. The modes have Bose–Einstein statistics, and the structure is frozen at every temperature. Anharmonicity, the long free paths of sound waves, any electrons' heat and a film's interfaces are left out.", "known_error": "It usually reads low, and it failed its check on films. For about 55 bulk oxide glasses at room temperature, it gave a median 0.8 of the measured value, and 0.65 to 1.1 for eight in ten. About a quarter of those were measured as diffusivities, which we multiplied by our own heat capacities. For 19 oxide and nitride films the median was 0.8 too, but that range was 0.5 to 1.6, and it predicted the changes between one laboratory's films no better than assuming none. In–Zn and In–Ga–Zn oxides read 0.45 to 0.75, and no oxide of Hf or Zr could be checked. Other temperatures are nearly unchecked, and the cold values can be much lower still, as Si₃N₄'s was at 100 K.", "numerical_tests": "In tests on three to fourteen oxide cells each, other k-points, a higher cutoff or HSE06 moved the value at 300 K by under 2%. Twice the atoms moved Al₂O₃'s by 2%, and SiO₂'s by −1 ± 8%. VASP's force constants, with our own sum, agreed within 3% in two cells.", "at_300_k_w_per_m_k": 0.692, "its_standard_error_over_the_cells": 0.01, "by_cell_at_300_k_w_per_m_k": {"1": 0.687, "2": 0.725, "3": 0.65, "4": 0.692, "5": 0.67, "6": 0.728}, "thermal_diffusivity_at_300_k_mm2_per_s": 0.301, "by_temperature_w_per_m_k": {"100 K": 0.359, "150 K": 0.482, "200 K": 0.573, "250 K": 0.641, "300 K": 0.692, "400 K": 0.759, "500 K": 0.798, "600 K": 0.822}}, "minimum_thermal_conductivity": {"method": "Cahill and Pohl's formula, for comparison, with the speeds of sound from Voigt's averages of VASP's r²SCAN+rVV10 elastic constants. For those a learned potential proposed how the ions follow a strain.", "known_error": "For about 75 oxides and nitrides, the value at 300 K was a median 1.0 times the measured one, and 0.7 to 1.6 for eight in ten. Such cells' Young's moduli average about a fifth under the measured ones, so the speeds are probably a tenth low.", "longitudinal_and_transverse_speeds_km_per_s": [4.27, 2.3], "at_300_k_w_per_m_k": 0.81, "at_high_temperature_w_per_m_k": 0.88}, "thermodynamics": {"method": "Our harmonic sums over the same r²SCAN+rVV10 modes of our DFT code, at constant volume.", "known_error": "They weren't checked against measurements. They leave out anharmonicity, expansion, the glass transition and the configurational entropy.", "heat_capacity_j_per_g_k": {"100 K": 0.132, "150 K": 0.194, "200 K": 0.242, "250 K": 0.279, "300 K": 0.306, "400 K": 0.343, "500 K": 0.365, "600 K": 0.379}, "vibrational_entropy_at_300_k_j_per_k_and_mole_of_atoms": 20.0, "zero_point_energy_mev_per_atom": 71.8}, "vibrations": {"method": "Our sums over the same harmonic r²SCAN+rVV10 modes and Allen–Feldman diffusivities of our DFT code, with the cells pooled. A participation ratio is 1 where all atoms share a mode's energy equally.", "known_error": "They weren't checked against measurements. In four cells of various glasses, VASP's wavenumbers agreed within about 5 cm⁻¹ (root mean square). So small a cell describes the lowest band poorly, and overstates a localised mode's participation ratio.", "columns": ["per cent of the modes", "their mean diffusivity in mm²/s", "per cent of the conductivity at 300 K", "their mean participation ratio at Γ", "per cent of the infrared intensity at Γ, by the Born charges of every cell"], "by_wavenumber_per_cm": {"0 to 100": [10.4, 0.51, 23.7, 0.24, 0.6], "100 to 200": [18.3, 0.328, 25.9, 0.33, 4.0], "200 to 300": [16.1, 0.255, 16.5, 0.36, 12.2], "300 to 400": [13.2, 0.256, 12.2, 0.33, 17.0], "400 to 500": [12.0, 0.217, 8.1, 0.26, 15.4], "500 to 600": [8.6, 0.215, 4.9, 0.2, 14.8], "600 to 700": [6.6, 0.259, 3.6, 0.18, 14.5], "700 to 800": [6.1, 0.279, 2.9, 0.19, 11.0], "800 to 900": [5.5, 0.248, 1.8, 0.17, 7.2], "900 to 1000": [2.8, 0.138, 0.4, 0.08, 3.0], "1000 to 1100": [0.3, 0.013, 0.0, 0.03, 0.3]}}, "dielectric_response": {"method": "Perturbation theory in r²SCAN+rVV10 by our DFT code, on a shifted 2×2×2 mesh, with the ions' part from the harmonic modes at Γ. One soft mode can dominate that part in a cell, so these are medians over every cell.", "known_error": "These weren't themselves checked against measurements. In 356 oxide cells both constants were a median 2% above those of a method in VASP, whose static constant erred by about 25% against measured oxides. That one was 1.6 to 1.8 times too high for five of nine films with much La or Zr, and only 0.4 to 0.6 of the four highest measured constants, those of Nb₂O₅, SrTa₂O₆, LaLuO₃ and a bismuth borate.", "electronic_dielectric_constant": 3.97, "static_dielectric_constant": 15.5, "mean_born_charges_e": {"Ge": 3.71, "Hf": 5.08, "O": -2.32, "Ta": 5.83}}, "run_times": ["r²SCAN+rVV10 relaxation, perturbation theory with a field and Allen–Feldman sums in our DFT code, 6 runs (102 atoms): 654 to 876 s each on 16 vCPUs (AMD EPYC)."]}